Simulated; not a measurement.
{"formula": "Tm2CdGe2", "space_group": "P4/mbm", "property": "Seebeck coefficient against doping and temperature", "of": {"carriers": "electrons"}, "method": {"name": "Boltzmann equation at a constant relaxation time, on r²SCAN's bands with spin–orbit coupling", "program": "VASP 6.6.1 and BoltzTraP2 26.3.1", "known_error": "In our tests on six undoped semimetals at 300 K, it had the wrong sign in four, and missed the measured coefficients by 9 to 177 μV/K. In later tests with our DFT code on ScAs and WSi₂, whose bands overlap by over 1 eV, it had the right signs, and missed their small coefficients by up to 7 μV/K. Our only test on a doped crystal whose bands overlap by over 0.1 eV in r²SCAN was Cu₃SbSe₄, which is really a semiconductor, and there it missed measured coefficients by up to 340 μV/K."}, "notes": ["The bands are VASP's, with its own PAW files, since our DFT code can't give spin–orbit coupling with the PAW files that we made to hold 4f in the core. So their gap without the coupling can differ from the ground state's.", "Each mass is that of one parabolic band with as many electrons and the same conductivity or Seebeck coefficient. Those are of the electrons alone, and count the undoped crystal's own among them.", "The values without an axis are for grains of all orientations side by side.", "While one sign of carrier conducts, the coefficient depends on how the relaxation time changes with energy, and not on its length. The second set of values has scattering in proportion to the density of states, which in doped crystals missed measurements by more, nearly always falling short, and sometimes had the wrong sign. Among undoped semimetals it had the measured sign in CoSi, NbP, NbAs, TaAs and ScAs, but on r²SCAN's bands not in Fe₂VAl.", "Doping only moves the Fermi level in the static crystal's bands, which is crude at 10²¹ per cm³. Phonon drag and polarons are left out, and whether the crystal can be so doped or so heated isn't calculated.", "The remaining notes are on the crystal's structure and ground state.", "Tm is calculated as trivalent, with its 4f electrons held in the core, so their moment and levels are left out. Its PAW file is pslibrary's, regenerated with an added f projector that was set by agreement with VASP."], "caution": "Some of these results are doubtful; see the notes after them.", "structure": {"cell": {"a": 7.195, "c": 4.122}, "sites": [["Tm", "4g", 0.178, 0.678, 0], ["Cd", "2b", 0, 0, 0.5], ["Ge", "4h", 0.3779, 0.8779, 0.5]], "relaxed_in": "r²SCAN", "starting_structure": "a calculated one from the Materials Project"}, "values": {"net_doping_per_cm3": [1e+18, 1e+19, 1e+20, 1e+21], "seebeck_coefficient_microvolt_per_K": {"300 K": [0, 0, 0, 2], "600 K": [3, 3, 3, 5], "900 K": [7, 7, 7, 8]}, "seebeck_coefficient_with_scattering_by_density_of_states_microvolt_per_K": {"300 K": [-3, -3, -3, 1], "600 K": [0, 0, 0, 1], "900 K": [4, 4, 4, 3]}, "seebeck_coefficient_by_axis_microvolt_per_K": {"a": {"300 K": [6, 6, 6, 8], "600 K": [16, 16, 16, 16], "900 K": [26, 26, 25, 25]}, "c": {"300 K": [-10, -10, -9, -4], "600 K": [-15, -15, -15, -8], "900 K": [-19, -19, -18, -11]}}, "conductivity_over_relaxation_time_1e18_per_ohm_m_s": {"300 K": [200, 200, 200, 200], "600 K": [200, 200, 200, 190], "900 K": [200, 200, 190, 190]}, "conductivity_over_relaxation_time_by_axis_1e18_per_ohm_m_s": {"a": {"300 K": [170, 170, 170, 160], "600 K": [170, 170, 170, 150], "900 K": [170, 170, 170, 160]}, "c": {"300 K": [250, 250, 260, 270], "600 K": [250, 250, 250, 270], "900 K": [240, 250, 250, 260]}}, "undoped_seebeck_coefficient_microvolt_per_K": {"300 K": 0, "600 K": 3, "900 K": 7}, "undoped_seebeck_coefficient_with_scattering_by_density_of_states_microvolt_per_K": {"300 K": -3, "600 K": 0, "900 K": 4}, "undoped_seebeck_coefficient_by_axis_microvolt_per_K": {"a": {"300 K": 6, "600 K": 16, "900 K": 26}, "c": {"300 K": -10, "600 K": -15, "900 K": -19}}, "undoped_conductivity_over_relaxation_time_1e18_per_ohm_m_s": {"300 K": 200, "600 K": 200, "900 K": 200}, "undoped_conductivity_over_relaxation_time_by_axis_1e18_per_ohm_m_s": {"a": {"300 K": 170, "600 K": 170, "900 K": 170}, "c": {"300 K": 250, "600 K": 250, "900 K": 240}}, "undoped_carriers_of_each_sign_per_cm3": {"300 K": 1.3e+21, "600 K": 1.4e+21, "900 K": 1.4e+21}, "fermi_level_above_the_conduction_band_bottom_eV": {"300 K": [0.35, 0.35, 0.36, 0.44], "600 K": [0.36, 0.36, 0.36, 0.44], "900 K": [0.36, 0.36, 0.36, 0.44]}, "conductivity_mass_in_electron_masses": {"300 K": [0.46, 0.46, 0.47, 0.56], "600 K": [0.49, 0.49, 0.5, 0.58], "900 K": [0.53, 0.53, 0.54, 0.62]}, "seebeck_mass_in_electron_masses": {"300 K": [0.87, 0.87, 0.85, 0.63], "600 K": [0.85, 0.85, 0.83, 0.71], "900 K": [0.85, 0.84, 0.84, 0.75]}, "doping_at_that_power_factor_per_cm3": {"300 K": 1e+17}, "seebeck_coefficient_at_that_power_factor_microvolt_per_K": {"300 K": 0}, "overlap_of_these_bands_eV": 1.35}, "ground_state": {"method": "r²SCAN", "program": "our DFT code", "energy_above_hull_meV_per_atom": 0, "magnetic_order_without_4f_moments": "none"}, "notes_on_the_results": {"notes": ["The undoped crystal's own electrons and holes change the coefficient by 10 μV/K or more up to 10²¹ per cm³ at 300 K, up to 10²¹ at 600 K and up to 10²¹ at 900 K, and the second set's often at heavier doping and lower temperature too. Those values, of which some even have their sign reversed, hang on the overlap, and on giving electrons and holes the same relaxation time. r²SCAN can close a real gap. In our DFT code and without spin–orbit coupling, HSE06 gives these bands no gap.", "The bands have an overlap of 1.35 eV, against an overlap of 1.30 eV without spin–orbit coupling. A narrow gap or an overlap can change much with the method, and these results with it. The 4f electrons of Tm are held in the core. That leaves out their moments, which would scatter the carriers, and their levels, which may lie in the gap and trap them.", "Within 0.3 eV of their bottom, the conduction bands have minima at a point near k = (0.38, 0, 0) (4 valleys) and at a point near k = (0.35, 0.35, 0) (4 valleys, 0.03 eV higher). Here k is in the reciprocal axes of the conventional cell. Valleys with a barrier of under 15 meV between them count as one.", "BoltzTraP2 interpolated the bands from 675 k-points that symmetry leaves distinct, and misses further points in and around the overlap by about 6 meV.", "If the real crystal has a gap, even HSE06 may leave it too narrow or closed, since the structure was relaxed without one, which can move the bonds that set it.", "The undoped values hang on the overlap, and the coefficient above all on the assumption that electrons and holes have the same relaxation time.", "The highest power factor is sought among the dopings of 10¹⁷ to 10²¹ per cm³ that give the coefficient the carriers' own sign, and leave the Fermi level within 0.5 eV of the overlap. At 300 K it is still rising at one of those limits. At 600 and 900 K there is no such doping. At 300 K its coefficient is under 100 μV/K in size, so the carriers' own conduction of heat would leave a poor thermoelectric."]}, "run_times": {"this_property": ["VASP, r²SCAN single point, 2 runs (10 atoms): 52 s (24 k-points, light settings) and 3.8 min (216 k-points) on 4 vCPUs.", "VASP, r²SCAN single point with band energies (10 atoms, 216 k-points, bands at 77 k-points): 3.0 min on 16 vCPUs (AMD EPYC).", "VASP, r²SCAN+SOC single point with band energies, 4 runs (10 atoms, 224 k-points): from 21 min (bands at 30 k-points) to 65 min (bands at 262 k-points) on 16 vCPUs, summing to 3.3 h.", "BoltzTraP2, band interpolation and Boltzmann transport (10 atoms, 13 bands, 675 irreducible k-points): 17 s on 4 vCPUs (AMD EPYC).", "BoltzTraP2, band interpolation and search for valleys (10 atoms, 13 bands, 675 irreducible k-points): 14 s on 4 vCPUs (AMD EPYC).", "Together these used 54 vCPU-hours."]}}